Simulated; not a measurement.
{"formula": "Ca3Zn2Si2", "space_group": "C2/m", "property": "optical response and colour of a metal", "method": {"name": "r²SCAN", "program": "dft", "known_error": "In our tests on 21 metals, its reflectance near 633 nm missed the measured one by 4 percentage points in the median, but by 19 to 28 in copper, TiN and AuAl₂, and in an earlier test by 38 in VN."}, "notes": ["The spectrum is that of independent particles, without local fields or spin–orbit coupling. The free electrons' damping isn't calculated, but taken as 0.1 eV. The transitions between bands are smeared by 0.1 eV, and their lifetimes, which would smooth peaks and dips, are left out.", "A reflectance is a flat surface's at normal incidence, and the colour is that of its mirror reflection in daylight. They and ε are means over polarisations. The film is free-standing and has that mean ε, and the sunlight is AM1.5G. The sphere is far smaller than the wavelength, and a value for a range is a mean over photon energy.", "The lowest plasmon is taken as the first energy at which ε₁ rises through zero with an ε₂ under 2, or under 5 if that zero is sharp. The strongest peak of energy loss can lie far higher. Over 8 eV ε₁ often grazes zero, so the plasmon can be many eV wide, and another zero could have counted. Its energy hasn't been tested against measurement."], "values": {"unscreened_plasma_energy_of_free_electrons_eV": 3.27, "least_unscreened_plasma_energy_over_polarisations_eV": 1.98, "polarisation_of_plasmon_and_onset": "in the direction in which the crystal conducts best", "lowest_plasmon_eV": 12.73, "interband_onset_eV": null, "reflectance_percent": {"450 nm": 48, "550 nm": 50, "633 nm": 48, "650 nm": 47}, "permittivity_at_633_nm": {"ε1": 6.9, "ε2": 20}, "interband_ε2": {"0.5 eV": 18, "0.75 eV": 16, "1 eV": 16, "1.25 eV": 11, "1.5 eV": 9.8, "2 eV": 20, "3 eV": 10, "5 eV": 6.0}, "colour_CIELAB": {"L*": 76, "a*": -1, "b*": 2, "C*": 2}, "sunlight_absorbed_by_an_opaque_piece_percent": 52, "daylight_through_a_10_nm_film_percent": 27, "width_of_hyperbolic_range_eV": 0.0, "absorption_of_a_small_sphere_in_water_um2_per_um3": {"400 to 700 nm": 17, "700 to 1350 nm": 7.8}, "mean_interband_ε2_from_800_to_2500_nm": 14}, "structure": {"cell": {"a": 10.718, "b": 4.508, "c": 7.016, "beta": 109.18}, "sites": [["Ca", "2a", 0, 0, 0], ["Ca", "4i", 0.1685, 0, 0.62], ["Zn", "4i", 0.3088, 0, 0.0676], ["Si", "4i", 0.4731, 0, 0.6613]], "relaxed_in": "r²SCAN", "starting_structure": "a calculated one from the Alexandria database"}, "ground_state": {"method": "r²SCAN", "program": "dft", "energy_above_hull_meV_per_atom": 71, "magnetic_order": "none"}, "notes_on_the_results": {"notes": ["The free electrons' plasma energy is 3.27 eV (4.0 at 25° from c, 3.4 along b and 2.0 at 44° from a). The plasmon is given for light polarised in the direction in which the crystal conducts best. That polarisation's ε₁ first rises through zero at 1.48 eV, but with an ε₂ of 13 that is too damped to count as a plasmon. The lowest zero that is sharp, or has little loss, is the plasmon at 12.73 eV.", "Up to 8 eV, the mean ε₂ of the transitions between bands has a local peak of 20 at 2.0 eV. For light polarised in the direction in which the crystal conducts best, the ε₂ of the transitions between bands is already over 1 at 0.3 eV, the lowest energy that is looked at, so no onset is given. A clear window, in which it stays under 1 just above the plasmon, is looked for only where the plasmon lies under 5 eV.", "At 633 nm, by axis, ε is 2.4 + 19i at 15° from c, 9.1 + 27i at 34° from a and 9.1 + 12i along b. Depending on the polarisation, the reflectance runs from 40 to 57%, a contrast of 17 points.", "Between 0.5 and 5 eV, a small sphere of it in water absorbs with its most prominent peak at 1.26 eV, where its cross-section for each volume is 9.3 μm² per μm³ and ε is −0.17 + 7.0i for the polarisation that absorbs most. By 5 eV that cross-section has risen further, to 83. The sphere's plasmon needs ε₁ near −3.5 and a small ε₂.", "From 2.03 eV to 4.12 eV, ε₁ is negative for one polarisation and positive for another, and that is the widest of several such stretches. But to count as hyperbolic it has to be larger in size than ε₂ in both, and no such range is 0.05 eV wide. Within that stretch it comes nearest at 3.31 eV, where ε is −2.7 + 6.5i along c and 3.4 + 8.3i along b."]}, "run_times": {"this_property": ["r²SCAN single point with independent-particle optics (7 atoms, 450 k-points, 93 bands, k·p interpolation between the k-points): 85 s on 4 vCPUs (AMD EPYC)."]}}